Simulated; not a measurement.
{"formula": "VAl", "space_group": "P2_1/m", "property": "plasma frequency and Fermi velocity", "method": {"name": "r²SCAN", "program": "The DFT code and BoltzTraP2 26.3.1", "known_error": "In our tests on 28 metals, its plasma frequencies missed the measured ones by 13% in the median and were mostly too high, most of all in the magnets Fe and FeSn, at 1.7 and 2.6 times the measured."}, "notes": ["BoltzTraP2 interpolated the bands from 1276 irreducible k-points. The sums over the Fermi surface are at 300 K, without spin–orbit coupling. The plasma frequency is Drude's, unscreened. All electrons are taken to have one mean free path λ, which isn't calculated. Correlations that make electrons heavier are left out.", "These are the figures of the magnetic order that is given, and can change much with that order.", "The remaining notes are on the crystal's structure and ground state.", "r²SCAN can give a metal moments that are too large, or that the real one lacks, and can choose the wrong order.", "r²SCAN's large moments on V made several metals' volumes over 5% too large in our tests."], "caution": "Some of these results are doubtful; see the notes after them.", "structure": {"cell": {"a": 2.762, "b": 4.434, "c": 4.803, "beta": 94.74}, "sites": [["V", "2e", 0.0767, 0.25, 0.3437], ["Al", "2e", 0.5115, 0.25, 0.8361]], "relaxed_in": "r²SCAN", "starting_structure": "a calculated one from the Alexandria database"}, "values": {"plasma_frequency_eV": 0.35, "rms_fermi_velocity_1e5_m_per_s": 1.4, "resistivity_times_mean_free_path_1e-16_ohm_m2": 661, "lowest_plasma_frequency_eV": 0.28, "highest_plasma_frequency_eV": 0.44, "resistivity_times_mean_free_path_along_best_axis_1e-16_ohm_m2": 426, "resistivity_times_mean_free_path_along_worst_axis_1e-16_ohm_m2": null}, "ground_state": {"method": "r²SCAN", "program": "dft", "energy_above_hull_meV_per_atom": 0, "magnetic_order": "antiferromagnetic"}, "notes_on_the_results": {"notes": ["The plasma frequency is 0.44 eV at 16° from c, 0.30 at 16° from the normal to the bc plane and 0.28 along b, with a root mean square of 0.35. On their own k-mesh, these sums have 0.034 states per eV and atom at the Fermi level.", "The resistivity times λ is 426 × 10⁻¹⁶ Ω m² at 8° from [10−1], 810 at 20° from the normal to the bc plane and 1000 along b, with a harmonic mean of 661. A product of over 999 isn't given as a value, since it is only rough, and the k-mesh's noise can make it far too low.", "In this method it has few carriers, whose number rests on a slight overlap of the bands, so these figures are only rough."]}, "run_times": {"this_property": ["r²SCAN single point with band energies, 6 runs (8 atoms, 784 k-points, spin-polarised): from 10 s to 33 s (both of those: bands at 320 k-points) on 16 vCPUs, summing to 1.7 min.", "BoltzTraP2, band interpolation and Boltzmann transport, 3 runs (8 atoms, 10 bands): from 4 s (172 irreducible k-points) to 9 s (1,276 irreducible k-points) on 4 vCPUs (AMD EPYC), summing to 17 s.", "Together these used 28 vCPU-minutes."]}}